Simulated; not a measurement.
{"formula": "WPt6Cu", "space_group": "P4/mmm", "property": "Bader charges", "method": {"name": "r²SCAN, with Bader's analysis of the density", "program": "our DFT code", "known_error": "In our tests on over 100 crystals, our DFT code's and VASP's mean charges of an element differed by 0.01 e in the median, and by about 0.3 e at most, in perchlorates, where our DFT code's match a calculation with all the electrons."}, "notes": ["Sites are numbered by element in the order of the structure's list, and are given only where an element's atoms differ by 0.05 e or more.", "A Bader charge is not an oxidation state: in a salt it's usually smaller, and in an alloy it also counts how the atoms share the space.", "Our own script averages the atoms' charges, and gives any maximum of the density on a bond between two like atoms of a non-metal or metalloid to those atoms.", "Electrons between the atoms, as in an electride, count as an atom's unless the density has a maximum there.", "The values leave out spin–orbit coupling."], "caution": "The crystal's structure or ground state is in some doubt; see the notes after the results.", "values": {"mean_charges_e": {"W": 1.47, "Pt": -0.32, "Cu": 0.42}, "charges_of_unlike_sites_e": {"Pt1": -0.4, "Pt2": -0.21, "Pt3": -0.32}, "mean_basin_volumes_Å3": {"W": 12.3, "Pt": 16.0, "Cu": 10.4}}, "structure": {"cell": {"a": 3.932, "c": 7.679}, "sites": [["W", "1a", 0, 0, 0], ["Pt", "1c", 0.5, 0.5, 0], ["Pt", "1d", 0.5, 0.5, 0.5], ["Pt", "4i", 0, 0.5, 0.2477], ["Cu", "1b", 0, 0, 0.5]], "relaxed_in": "r²SCAN", "starting_structure": "a calculated one from the Open Quantum Materials Database"}, "ground_state": {"method": "r²SCAN", "program": "our DFT code", "energy_above_hull_meV_per_atom": 29, "magnetic_order": "none"}, "notes_on_the_results": {"notes": ["The remaining notes are on the crystal's structure and ground state.", "The crystal lies 29 meV per atom above another structure of this formula, one built by analogy with a form of UPt₆Cu, in space group P4/mmm too but with its atoms arranged differently."]}, "run_times": {"this_property": ["Our DFT code, r²SCAN single point with Bader charges (8 atoms, 810 k-points): 25 s on 4 vCPUs (AMD EPYC)."]}}